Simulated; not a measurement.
{"formula": "Fe2Ni6Pt", "space_group": "C2/m", "property": "relaxed structure and formation energy", "method": {"name": "r²SCAN", "program": "dft", "known_error": "On magnetic metals in our tests, it missed measured formation enthalpies by 0.08 eV per atom and volumes by 2% on average. Its competing phases and elements may have used any of our builds. Put on one zero, their energies agreed within 0.13 meV per atom in nine of ten, but about one magnetic run in fifty ended in another state."}, "notes": ["A learned potential took the relaxation's first steps, and DFT finished it. No distortion of lower symmetry was looked for, except any that an order of spins or orbitals brings, so the crystal may be unstable against one.", "The values with spin–orbit coupling rest on a further run, with no atom moved and the spins started along c. All the others leave it out.", "The hull is built from a list of measured and predicted phases of these elements, in the same method. Most of those were relaxed by a learned potential and then loosely by DFT, which in a few left the potential's cell as it was.", "In our tests the cohesive energies of 22 transition metals missed by 0.4 eV per atom on average, and a compound carries its elements' errors in proportion.", "The states at the Fermi level are averaged over about 0.1 eV.", "A label such as Ni1 counts that element's sites, in the structure's order.", "The formation energy is relative to ferromagnetic bcc Fe, ferromagnetic fcc Ni and fcc Pt.", "Our list of phases has no other structure of this formula, so none was compared.", "r²SCAN puts the magnetic metals Cr, Fe and Co too low in energy beside many of their compounds, so one that has been made can seem unstable, most of all where that element is among its competing phases. In our tests, the formation energies of CoSb, Co₂P, Zr₂Co, HfCo₂, FeGe, FeSi and Cr₃Si lay about 0.1 to 0.2 eV per atom above measured ones, but those of Pt's alloys with Cr or Fe (CrPt₃, FePt, FePt₃ and Fe₃Pt) lay about as far below.", "r²SCAN can give a metal moments that are too large, or that the real one lacks, and can choose the wrong order."], "values": {"formation_energy_eV_per_atom": -0.117, "energy_above_hull_meV_per_atom": 49, "cohesive_energy_eV_per_atom": 4.89, "band_gap_eV": 0.0, "states_at_fermi_level_per_eV_per_atom": 0.84, "unenhanced_sommerfeld_coefficient_mJ_per_K2_per_mol_of_atoms": 1.99, "density_g_per_cm3": 10.63, "volume_Å3_per_atom": 11.44, "magnetic_order": "ferromagnetic", "kind_of_order_is_decided_in_this_method": true, "net_moment_μB_per_formula_unit": 10.73, "formation_energy_with_spin_orbit_eV_per_atom": -0.116, "band_gap_with_spin_orbit_eV": 0.0, "states_at_fermi_level_with_spin_orbit_per_eV_per_atom": 0.84, "dimensions_of_bonding": 3, "is_polar": false, "nearest_neighbours_Å": {"Ni–Ni": 2.43, "Fe–Ni": 2.44, "Ni–Pt": 2.55}, "neighbours": {"Fe": "10 Ni at 2.44 to 2.65 Å and 2 Pt at 2.59 Å [cuboctahedron]", "Ni1": "8 Ni at 2.43 to 2.55 Å, 3 Fe (1 at 2.47 and 2 at 2.56 Å) and 1 Pt at 2.58 Å [cuboctahedron]", "Ni2": "5 Ni (1 at 2.50, 2 at 2.52 and 2 at 2.60 Å), 4 Fe (2 at 2.51, 1 at 2.59 and 1 at 2.65 Å) and 3 Pt (1 at 2.55 and 2 at 2.56 Å) [cuboctahedron]", "Ni3": "3 Fe (1 at 2.44 and 2 at 2.48 Å) and 9 Ni at 2.48 to 2.55 Å [cuboctahedron]", "Pt": "8 Ni (2 at 2.55, 4 at 2.56 and 2 at 2.58 Å) and 4 Fe at 2.59 Å [cuboctahedron]"}, "shortest_distances_of_other_pairs_Å": {"Fe–Fe": 3.57, "Pt–Pt": 3.57}, "lowest_mixture_of_other_formulas": [{"formula": "FeNi2Pt", "space_group": "P4/mmm", "share_of_atoms": 0.444, "formation_energy_eV_per_atom": -0.242, "structure_is_from": "Alexandria"}, {"formula": "FeNi3", "space_group": "Pm-3m", "share_of_atoms": 0.356, "formation_energy_eV_per_atom": -0.13, "structure_is_from": "the Materials Project"}, {"formula": "FeNi8", "space_group": "I4/mmm", "share_of_atoms": 0.2, "formation_energy_eV_per_atom": -0.06, "structure_is_from": "Alexandria"}], "energy_above_that_mixture_meV_per_atom": 49}, "structure": {"cell": {"a": 8.023, "b": 3.573, "c": 7.581, "beta": 108.69}, "sites": [["Fe", "4i", 0.3246, 0, 0.7664], ["Ni", "4i", 0.0004, 0, 0.34], ["Ni", "4i", 0.3351, 0, 0.1193], ["Ni", "4i", 0.3354, 0, 0.449], ["Pt", "2a", 0, 0, 0]], "relaxed_in": "r²SCAN", "before_relaxation": {"source": "a calculated one from the Alexandria database", "space_group": "C2/m", "cell": {"a": 8.069, "b": 3.605, "c": 7.641, "beta": 108.54}, "sites": [["Fe", "4i", 0.3247, 0, 0.7661], ["Ni", "4i", 0.0009, 0, 0.3391], ["Ni", "4i", 0.3348, 0, 0.1187], ["Ni", "4i", 0.3352, 0, 0.4482], ["Pt", "2a", 0, 0, 0]]}}, "run_times": {"relaxation_and_ground_state": ["The learned potential PET-OMat, first guess at the structure, which DFT may not use (9 atoms): 11 s on 4 vCPUs (Intel Xeon).", "r²SCAN single point, 2 runs (9 atoms): 15 s (98 k-points, spin-polarised) and 15 s (480 k-points, light settings) on 4 vCPUs.", "r²SCAN single point, 18 runs (spin-polarised): from 10 s (9 atoms, 480 k-points, light settings) to 78 s (18 atoms, 540 k-points) on 16 vCPUs (AMD EPYC), summing to 10 min.", "r²SCAN relaxation, 3 runs (spin-polarised): from 23 s (9 atoms, 384 k-points, 5 steps) to 56 s (18 atoms, 192 k-points, 6 steps) on 16 vCPUs (AMD EPYC), summing to 1.9 min.", "r²SCAN single point with band energies, 2 runs (9 atoms, 864 k-points, bands at 318 k-points, spin-polarised): 29 to 34 s each on 16 vCPUs (AMD EPYC).", "r²SCAN single point with density of states (9 atoms, 192 k-points, 1,536-point k-mesh for the density of states, spin-polarised): 22 s on 16 vCPUs (AMD EPYC).", "r²SCAN+SOC single point with density of states (9 atoms, 192 k-points, 1,536-point k-mesh for the density of states): 67 s on 16 vCPUs (AMD EPYC).", "Together these used 3.9 vCPU-hours."]}}